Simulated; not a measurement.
{"formula": "LaV3O9", "space_group": "C222_1", "property": "spin–orbit splittings at the band edges", "method": {"name": "r²SCAN with spin–orbit coupling", "program": "dft", "known_error": "In our tests on 11 semiconductors with no atom heavier than tellurium, r²SCAN's split-off energies were typically 5% under the measured ones (in Carrier and Wei, arXiv:cond-mat/0403409), while its gaps are usually too narrow, and its spin splittings have had only one test against measurement (Sakano et al., arXiv:1205.3005)."}, "notes": ["The bands, and so the gap, were made self-consistent with spin–orbit coupling, with no atom moved.", "Coordinates of k are in the reciprocal axes of the conventional cell.", "The remaining notes are on the crystal's structure and ground state.", "In our tests on thirteen oxides of pentavalent V, the gap in r²SCAN was from 13% narrower than the measured one to 30% wider, and more often wider."], "caution": "The crystal's structure or ground state is in some doubt; see the notes after the results.", "structure": {"cell": {"a": 9.054, "b": 11.967, "c": 7.758}, "sites": [["La", "4a", 0.1125, 0, 0], ["V", "4a", 0.7482, 0, 0], ["V", "8c", 0.02, 0.3226, 0.4645], ["O", "4b", 0, 0.3672, 0.25], ["O", "8c", 0.0053, 0.186, 0.4776], ["O", "8c", 0.1349, 0.3883, 0.9361], ["O", "8c", 0.1414, 0.0221, 0.6696], ["O", "8c", 0.1799, 0.3704, 0.537]], "relaxed_in": "r²SCAN", "starting_structure": "a calculated one from the Alexandria database"}, "values": {"r²SCAN_gap_without_the_coupling_eV": 2.97, "r²SCAN_gap_with_the_coupling_eV": 2.96, "valence_top_at": "Γ", "conduction_bottom_at": "near k = (0.46, 0, 0)", "valence_spin_splitting_meV": 0, "valence_spin_splitting_coefficient_α_eV_Å": "under 0.05", "conduction_spin_splitting_meV": 25}, "ground_state": {"method": "r²SCAN", "program": "dft", "energy_above_hull_meV_per_atom": 33, "magnetic_order": "none"}, "notes_on_the_results": {"notes": ["Without the coupling, neither edge is a threefold level that lies clear of the other bands, so no split-off energy is given.", "Spins at the valence edge: the band's two branches lie within 1 meV of each other. Near Γ they have no splitting that is linear in k, or one with a coefficient under 0.05 eV Å. The fit gives about 0.005, which is too small to be resolved here.", "Spins at the conduction edge: the band's two branches lie 25 meV apart, with their spins along [1 0 0]. The edge is a valley away from the k-points at which time reversal makes them meet, so it has no linear coefficient. Of such points the band comes nearest to the edge at the zone-boundary point k = (0.5, 0.5, 0), 74 meV higher, near which its branches part by 2αk, with α of 0.11 eV Å roughly along [1 3 0], under 0.05 along [0 0 1], and next to nothing at right angles to both.", "The remaining notes are on the crystal's structure and ground state.", "Another structure of this formula, one from the Materials Project in space group P2_1/m, lies 19 meV per atom below the crystal."]}, "run_times": {"this_property": ["r²SCAN+SOC single point with band energies (26 atoms, 3×3×3 k-mesh, with a search for the band edges over many further k-points): 81 s on 16 vCPUs (AMD EPYC)."]}}